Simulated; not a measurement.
{"formula": "Na4Cd3PuO8", "space_group": "R-3m", "property": "magnetic ground state among collinear orders", "method": {"name": "r²SCAN", "program": "dft", "known_error": "On compounds of Ce, Yb and the actinides in our tests, it told rightly whether a magnet has a net moment or is an antiferromagnet in 29 of 41, and gave moments to 30 of 43 that have no magnetic order."}, "notes": ["The moments are spins alone, and a site's is that within a sphere whose radius is about 0.4 of its atom's shortest bond.", "A label such as O2 counts that element's sites, in the structure's order.", "The values with spin–orbit coupling rest on a further run, with no atom moved and the spins started along c. All the others leave it out. A small change in an actinide's spin doesn't show that the coupling matters little.", "A partly filled 5f shell has several states in r²SCAN, and a calculation can end in one that is up to 0.1 eV per atom above the lowest, with another gap and another ranking of the magnetic orders.", "The moments on plutonium are the spins alone, without the orbital moment, which opposes the spin and is usually as large or larger. The real moments on plutonium, and their order, may be quite different, or they may vanish.", "r²SCAN puts the filled 5f levels of plutonium too high and the empty ones too low, so the real gap may be much wider than r²SCAN's, as it was by 1.5 to 2 eV in our tests of three dioxides.", "With spin–orbit coupling a gap in r²SCAN is usually too narrow, so it needn't be nearer the real one than the gap without."], "caution": "Some of these results are doubtful; see the notes after them.", "structure": {"cell": {"a": 6.685, "c": 16.325}, "sites": [["Na", "3a", 0, 0, 0], ["Na", "9e", 0.5, 0, 0], ["Cd", "9d", 0.5, 0, 0.5], ["Pu", "3b", 0, 0, 0.5], ["O", "6c", 0, 0, 0.234], ["O", "18h", 0.1461, 0.8539, 0.5758]], "relaxed_in": "r²SCAN", "starting_structure": "a calculated one from the Alexandria database"}, "values": {"magnetic_order": "ferromagnetic", "kind_of_order_is_decided_in_this_method": false, "net_moment_μB_per_formula_unit": 2.0, "magnetisation_T": 0.11, "site_moments_μB": {"Pu": 2.15, "O2": -0.08}, "with_spin_orbit": {"sizes_of_spin_moments_μB": {"Pu": 1.9}, "net_spin_moment_μB_per_formula_unit": 1.79}, "without_it_on_the_same_k_points": {"sizes_of_spin_moments_μB": {"Pu": 2.15}, "net_spin_moment_μB_per_formula_unit": 2.0}, "list_of_orders": [{"order": "spins opposed in half of the Pu–Pu pairs at 6.68 Å", "energy_meV_per_magnetic_atom": -0.1}, {"order": "parallel spins", "energy_meV_per_magnetic_atom": 0}, {"order": "spins opposed in 2/3 of the Pu–Pu pairs at 6.68 Å", "energy_meV_per_magnetic_atom": 0.0}, {"order": "no moments", "energy_meV_per_magnetic_atom": 467}]}, "ground_state": {"method": "r²SCAN", "program": "dft", "energy_above_hull_meV_per_atom": 56}, "notes_on_the_results": {"notes": ["By their coarse meshes of k-points, the list's energies can be several meV off.", "The lowest orders that were compared lie within 1 meV per magnetic atom of each other, so in this method the crystal would order only below about 10 K, if at all, unless other pairs of spins couple more strongly.", "The magnetic order is undecided, since the lowest states are too close to rank with confidence. One of them has opposed spins and no net moment, and the values are for another.", "No state is clearly lower than this one, of those found from five collinear starts. The list's distances and energies, per Pu, are from rougher runs with fewer k-points, on the structure relaxed from parallel spins. With the full k-points, and relaxed only where that promised a gain, the best other state lies 0.3 meV per Pu lower. That is so slight that parallel spins are shown by convention. In the rougher runs, an opposed order at +0.2 meV per Pu has a gap in r²SCAN that is 0.06 eV wider than parallel spins'."]}}